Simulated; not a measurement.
{"formula": "Ba2Au3GaSn4", "space_group": "P-4m2", "property": "Mössbauer parameters", "of": {"nucleus": "197Au"}, "method": {"name": "r²SCAN", "program": "dft", "known_error": "Those of linear gold(I) were 11 to 38% too small, and those of square-planar gold(III) up to 1.9 mm/s off, most of all where the measured one is near zero."}, "notes": ["Spin–orbit coupling is left out, which can move the gradients at and beside Au and Sn. In our tests it moved some heavy elements' by next to nothing, and Bi's in Bi₂Se₃ by over half.", "The line was fitted to shifts from −1.47 to +2.45 mm/s, so one outside that range may be further off."], "values": {"sites": {"Au1": {"isomer_shift_mm_per_s": null, "quadrupole_splitting_mm_per_s": -1.15, "Vzz_1e21_V_per_m2": -10.9, "asymmetry": 0, "Vzz_axis": "along c"}, "Au2": {"isomer_shift_mm_per_s": null, "quadrupole_splitting_mm_per_s": -0.55, "Vzz_1e21_V_per_m2": -5.19, "asymmetry": 0.01, "Vzz_axis": "along c (towards a neighbouring Sn)"}}}, "structure": {"cell": {"a": 4.831, "c": 11.302}, "sites": [["Ba", "2g", 0, 0.5, 0.244], ["Au", "1a", 0, 0, 0], ["Au", "2g", 0, 0.5, 0.6303], ["Ga", "1b", 0.5, 0.5, 0], ["Sn", "1c", 0.5, 0.5, 0.5], ["Sn", "1d", 0, 0, 0.5], ["Sn", "2g", 0, 0.5, 0.8724]], "relaxed_in": "r²SCAN", "starting_structure": "a calculated one from the Alexandria database"}, "ground_state": {"method": "r²SCAN", "program": "dft", "energy_above_hull_meV_per_atom": 0, "magnetic_order": "none"}, "notes_on_the_results": {"notes": ["The parameters are for atoms at rest. Velocities are for the γ ray of 77.3 keV. The splitting has the sign of eQVzz, for the ground level's tabulated quadrupole moment Q of +547 mb (Stone, IAEA, INDC(NDS)-0833, 2021). A site's number counts its element's sites in the structure's order.", "At Au1 the isomer shift comes out as +3.12 mm/s.", "At Au2 the isomer shift comes out as +3.26 mm/s.", "By Löwdin's projections in the DFT code, Au1's d orbitals hold 9.65 electrons, and dxy + dx²−y² − (dxz + dyz)/2 − dz² is −0.01, with z along the axis of Vzz; Au2's d orbitals hold 9.62 electrons, and dxy + dx²−y² − (dxz + dyz)/2 − dz² is −0.01, with z along the axis of Vzz. These counts move charge from anions to cations, so they compare only between sites with like neighbours, and to about 0.03 electron. A positive imbalance makes Vzz more positive, but uneven p orbitals, which aren't counted, often outweigh it.", "The isomer shift is against a source in Pt, from the density at the nucleus by a straight line that is fitted to the measured shifts of 12 sites. It misses those by nearly a fifth of their range, so the shift isn't given as a value."]}, "run_times": {"this_property": ["r²SCAN single point with electric field gradients (10 atoms, 1,440 k-points): 77 s on 4 vCPUs (Intel Xeon).", "r²SCAN single point with electric field gradients on a coarser k-mesh as a check (10 atoms, 726 k-points): 85 s on 4 vCPUs (Intel Xeon).", "r²SCAN single point (10 atoms, 384 k-points): 48 s on 4 vCPUs (AMD EPYC).", "Together these used 14 vCPU-minutes."]}}